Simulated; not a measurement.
{"film": "borosilicate glass with four B to 15 Si", "guest": "Ni", "method": "Plane-wave PAW DFT in our DFT code, at Γ, in fixed periodic cells with one added atom of the guest. Many starts were proposed by a learned potential, and r²SCAN found every structure here, with a cutoff of 330 eV, coarse grids and a held total spin. Energies are single points at those structures, with a free spin and the program's search for lower electronic states, in r²SCAN, r²SCAN+rVV10 and PBEsol at 570 eV, and in HSE06 and DD-PBE0 at 510 eV. (The cutoffs are smooth, and the program's warnings quote their upper ends, 10% higher.) Another method may prefer another site, spin or path than r²SCAN's. DD-PBE0 is PBE0 with 1/ε∞ of exact exchange, here 0.47. A full shell with a wide gap was tested for a magnetic state only in r²SCAN. There is no spin–orbit coupling, and no thermal or zero-point term. A cell's highest filled and lowest empty Kohn–Sham levels are given where they lie at the guest, shifted for its images, which can put them outside the gap.", "cells": "The film is modelled by 5 periodic cells, with no surface, which were chosen from 12 for a low energy and a wide gap. Each was built from chosen groups, with no dangling bond, by Wooten, Winer and Weaire's bond switching on our own rough springs, at a chosen 2.12 g/cm³, so its chemistry is assumed, and a deposited film has more defects. The learned potential PET-MAD-S 1.6 then relaxed each, with or without a brief anneal, and kept whichever of 40 or more local disturbances lowered it, and r²SCAN+rVV10 relaxed it to zero stress. This record uses 2 of them.", "check_against_measurements": "We found no measured energy of solution or charge level to check these against. Ten ions' bonds in silica, two silicate glasses and As₂Se₃ were a mean of 3.7% from those in X-ray absorption, and mostly too long, which missed our mark of 3%. The measured ions have compensating charges nearby, which these lack, and six are in a glass of another composition.", "known_errors": "Cells scatter by a median 0.14 eV, and in 10 trials another seed's first search moved the stablest energy by a mean of 0.15 eV (each about 6% of a typical one), and at worst by 0.65 eV. In cells four times as large, 9 energies at charge +1 moved by a mean of 0.02 eV (about 1%), 16 at +2 by 0.10 eV (2%), and 10 at higher charges by 0.25 eV (5%), and at worst by 0.53 eV. About a tenth of charged sites have a potential that is centred away from the guest, and can be further off. VASP's r²SCAN, at the same structures, differed from 21 energies of solution by a mean of 0.04 eV (1.5%). A search twice as hard found a site over 0.1 eV lower for 16 of 81 charges, and ended that much higher for 3. Real films have rarer and deeper sites, and other defects, than a few small cells do, and their density may differ.", "film_alone": {"atoms_in_a_cell": {"Si": 30, "B": 8, "O": 72}, "density_g_per_cm3": 2.11, "r²SCAN_permittivity_at_Γ_as_a_median_of_three_cells": {"static": 3.62, "optical": 2.11}, "gap_at_Γ_eV": {"r²SCAN": 6.36, "r²SCAN+rVV10": 6.22, "PBEsol": 5.68, "HSE06": 7.48, "DD-PBE0": 10.54}}, "definitions": "An energy of solution is that of moving one atom from its own crystal (ferromagnetic fcc Ni, relaxed in each semilocal method on a dense mesh), or from the vacuum, to the lowest site found in a cell. Any electrons go to or from the middle of that method's gap. A real contact sets another Fermi level, and each eV higher adds the charge × 1 eV, so a negative energy needn't mean that the metal dissolves. A charge is the whole cell's, and needn't be the guest's oxidation state. Its images are corrected by Kumagai and Oba's scheme. Charges from −1 to +3 were tried. A learned potential relaxed over 100 starts in a cell, in its voids and its bonds, and at each charge r²SCAN relaxed the lowest few and some others. The guest replaces no atom, so a slow reaction with the film could end lower. A charge has values only if r²SCAN leaves no loose electron, hole or spin in the film in at least half of the cells, though the film's own bonds may take up or give a pair of electrons. A level under 0 or over the gap lies in a band. Two of the film's atoms count as bonded up to 0.33 Å over their covalent radii's sum, unless both are Si, Ge, B or P and they share two or more N, O or C neighbours. A bond is listed as broken or made only if their distance also changes by over 0.5 Å, and a metal's contacts with metals, Si or Ge aren't listed.", "stablest_charge_at_mid-gap": {"r²SCAN": "+1", "r²SCAN+rVV10": "+1", "PBEsol": "+1", "HSE06": "+1", "DD-PBE0": "+1"}, "its_mean_energy_of_solution_eV": {"from_its_crystal": {"r²SCAN": 2.57, "r²SCAN+rVV10": 2.5, "PBEsol": 3.15}, "from_the_free_atom": {"r²SCAN": -2.02, "r²SCAN+rVV10": -2.35, "PBEsol": -2.31, "HSE06": -1.97, "DD-PBE0": -2.01}}, "references'_moments_μB": {"the_free_atom": 2.0, "an_atom_of_its_crystal": {"r²SCAN": 0.7, "r²SCAN+rVV10": 0.7, "PBEsol": 0.6}}, "mean_charge_levels_over_the_valence_edge_eV": {"r²SCAN": {"+2/+1": 1.35, "+1/0": 3.83, "0/−1": 4.41}, "r²SCAN+rVV10": {"+2/+1": 1.35, "+1/0": 3.83, "0/−1": 4.39}, "PBEsol": {"+2/+1": 0.62, "+1/0": 2.88, "0/−1": 4.23}, "HSE06": {"+2/+1": 2.12, "+1/−1": 5.13}, "DD-PBE0": {"+2/+1": 4.47, "+1/−1": 7.24}}, "methods_agree_on": {"the_stablest_charge": true, "the_sign_from_its_crystal": true, "the_sign_from_the_free_atom": true}, "by_charge": {"−1": {"mean_from_its_crystal_eV": {"r²SCAN": 4.45, "r²SCAN+rVV10": 4.49, "PBEsol": 4.58}, "mean_from_the_free_atom_eV": {"r²SCAN": -0.14, "r²SCAN+rVV10": -0.36, "PBEsol": -0.88, "HSE06": 0.81, "DD-PBE0": 1.93}, "r²SCAN_lowest_sites": {"cell 1": {"from_its_crystal_eV": 4.62, "charge_correction_in_that_eV": 0.32, "film's_bonds_changed": {"broken": {"Si–O": 1}, "made": {"B–O": 1}}, "neighbours_Å": "O 1.94, Si 2.16, O 2.50", "guest's_Bader_charge_e": 0.2, "cell's_moment_μB": 1.0, "guest's_Hirshfeld_moment_μB": 0.89, "highest_filled_level": {"over_the_film's_valence_edge_eV": 4.58, "share_on_the_guest": 0.9}, "lowest_empty_level": {"over_the_film's_valence_edge_eV": 6.38, "share_on_the_guest": 0.8}, "atoms_within_3.6_Å_of_the_guest_xyz": "O -1.82 -0.19 -0.65; Si 1.62 -1.27 -0.66; O 1.74 1.12 1.41; Si -2.24 -1.45 0.31; O -1.93 -1.08 1.86; O 3.01 -0.38 -0.44; O -0.17 0.42 3.08; B -2.28 0.06 -2.12; O 1.60 -1.55 -2.28; O -1.49 -2.85 -0.04; O -1.24 0.72 -2.89; Si 3.15 0.75 0.67; Si 1.29 1.10 2.98; O 2.11 -2.75 -0.06; Si -1.17 -0.83 3.26"}, "cell 2": {"from_its_crystal_eV": 4.28, "charge_correction_in_that_eV": 0.39, "film's_bonds_changed": {"broken": {"Si–O": 1}, "made": {"B–O": 1}}, "neighbours_Å": "O 1.99, O 2.06, Si 2.14", "guest's_Bader_charge_e": 0.21, "cell's_moment_μB": 1.0, "guest's_Hirshfeld_moment_μB": 0.94, "highest_filled_level": {"over_the_film's_valence_edge_eV": 4.88, "share_on_the_guest": 0.9}, "lowest_empty_level": {"over_the_film's_valence_edge_eV": 6.54, "share_on_the_guest": 0.81}, "atoms_within_3.6_Å_of_the_guest_xyz": "O -1.55 1.25 -0.14; O -0.48 0.63 1.90; Si 1.02 -1.84 0.40; B -1.75 1.22 1.39; B 0.76 1.00 2.30; B -2.49 1.47 -1.08; O 0.63 -2.43 1.91; O 1.34 2.17 1.88; O -2.61 -1.82 0.08; O 0.53 -3.13 -0.53; O -2.81 0.31 1.71; O 2.67 -2.00 0.27; O 0.19 -1.89 -2.89; O -2.18 1.28 -2.40; O 1.42 0.21 3.20; O 2.23 2.70 -0.53"}}}, "0": {"mean_from_its_crystal_eV": {"r²SCAN": 3.22, "r²SCAN+rVV10": 3.21, "PBEsol": 3.19}, "mean_from_the_free_atom_eV": {"r²SCAN": -1.37, "r²SCAN+rVV10": -1.63, "PBEsol": -2.27, "HSE06": -0.5, "DD-PBE0": 0.54}, "r²SCAN_lowest_sites": {"cell 1": {"from_its_crystal_eV": 3.3, "film's_bonds_changed": "none", "neighbours_Å": "O 1.85, O 1.93, B 2.06", "guest's_Bader_charge_e": 0.26, "cell's_moment_μB": 0, "highest_filled_level": {"over_the_film's_valence_edge_eV": 4.15, "share_on_the_guest": 0.94}, "atoms_within_3.6_Å_of_the_guest_xyz": "O 0.81 1.63 0.34; O -0.93 -1.66 -0.33; B 0.92 1.47 -1.11; B -0.57 -2.22 -1.58; O -0.01 2.11 -1.92; Si -1.56 -2.43 1.00; O 2.22 1.36 -1.62; Si 0.41 2.68 1.54; O -1.00 -1.59 -2.69; O -0.40 -2.57 2.09; O -2.73 -1.52 1.61; O 0.64 1.95 2.96"}, "cell 2": {"from_its_crystal_eV": 3.14, "film's_bonds_changed": "none", "neighbours_Å": "O 1.84, O 1.86, B 2.01", "guest's_Bader_charge_e": 0.27, "cell's_moment_μB": 0, "highest_filled_level": {"over_the_film's_valence_edge_eV": 3.56, "share_on_the_guest": 0.92}, "atoms_within_3.6_Å_of_the_guest_xyz": "O -0.98 -0.72 1.38; O 0.88 0.68 -1.49; B -0.85 -1.78 0.37; B 2.09 0.02 -1.81; B 2.70 -0.46 0.55; Si -2.19 0.35 1.71; O 0.04 -2.81 0.70; Si 0.16 2.06 -2.05; O -2.03 -2.15 -0.29; O 2.84 -0.49 -0.83; O 2.38 -1.61 1.21; O -2.98 0.84 0.38; O -0.01 3.05 -0.78; O 1.15 1.72 2.50; O -1.50 1.56 2.52; O 3.13 0.65 1.21; O -1.27 1.74 -2.67; Si 1.63 -2.97 0.73"}}}, "+1": {"mean_from_its_crystal_eV": {"r²SCAN": 2.57, "r²SCAN+rVV10": 2.5, "PBEsol": 3.15}, "mean_from_the_free_atom_eV": {"r²SCAN": -2.02, "r²SCAN+rVV10": -2.35, "PBEsol": -2.31, "HSE06": -1.97, "DD-PBE0": -2.01}, "r²SCAN_lowest_sites": {"cell 1": {"from_its_crystal_eV": 2.6, "charge_correction_in_that_eV": 0.44, "film's_bonds_changed": "none", "neighbours_Å": "O 2.01, O 2.02, O 2.10", "guest's_Bader_charge_e": 0.76, "cell's_moment_μB": 1.0, "guest's_Hirshfeld_moment_μB": 0.95, "highest_filled_level": {"over_the_film's_valence_edge_eV": 2.17, "share_on_the_guest": 0.92}, "lowest_empty_level": {"over_the_film's_valence_edge_eV": 4.16, "share_on_the_guest": 0.83}, "atoms_within_3.6_Å_of_the_guest_xyz": "O -1.92 -0.59 0.10; O 1.94 0.46 -0.32; O -0.06 0.83 1.92; O 0.56 -0.06 -2.47; Si 1.98 0.55 -1.98; Si -0.93 2.23 1.64; Si -2.00 -2.25 0.09; Si -2.95 0.72 -0.03; B 0.97 0.59 2.86; O -2.32 1.83 0.94; Si 2.83 1.01 1.00; O -0.02 3.13 0.66; O 2.20 0.29 2.32; O -1.00 -2.84 1.20; O -1.48 -2.75 -1.35; O -2.86 1.22 -1.55"}, "cell 2": {"from_its_crystal_eV": 2.53, "charge_correction_in_that_eV": 0.43, "film's_bonds_changed": "none", "neighbours_Å": "O 2.05, O 2.06, O 2.12, O 2.25", "guest's_Bader_charge_e": 0.76, "cell's_moment_μB": 1.0, "guest's_Hirshfeld_moment_μB": 0.95, "highest_filled_level": {"over_the_film's_valence_edge_eV": 2.44, "share_on_the_guest": 0.93}, "lowest_empty_level": {"over_the_film's_valence_edge_eV": 4.41, "share_on_the_guest": 0.85}, "atoms_within_3.6_Å_of_the_guest_xyz": "O 1.29 0.34 1.56; O -1.15 0.60 -1.61; O 0.73 -1.79 -0.86; O -1.60 1.43 0.67; Si -1.70 1.96 -0.85; Si 0.97 -2.93 0.35; Si 2.55 -0.77 1.61; Si 0.94 1.56 2.64; O 1.82 -2.20 1.52; Si -0.80 0.40 -3.21; Si 0.53 -2.23 -2.47; O -0.69 3.17 -1.08; O -0.62 1.53 3.02; O -0.20 -1.07 -3.30; Si -1.89 2.04 2.17; O 3.49 -0.53 0.33; O -0.44 -3.39 0.94"}}}, "+2": {"mean_from_its_crystal_eV": {"r²SCAN": 4.4, "r²SCAN+rVV10": 4.25, "PBEsol": 5.37}, "mean_from_the_free_atom_eV": {"r²SCAN": -0.19, "r²SCAN+rVV10": -0.59, "PBEsol": -0.09, "HSE06": -0.35, "DD-PBE0": -1.2}, "r²SCAN_lowest_sites": {"cell 1": {"from_its_crystal_eV": 4.35, "charge_correction_in_that_eV": 1.69, "film's_bonds_changed": "none", "neighbours_Å": "O 2.00, O 2.02, O 2.03, O 2.07, O 2.12", "guest's_Bader_charge_e": 1.35, "cell's_moment_μB": 2.0, "guest's_Hirshfeld_moment_μB": 1.7, "lowest_empty_level": {"over_the_film's_valence_edge_eV": 0.26, "share_on_the_guest": 0.86}, "atoms_within_3.6_Å_of_the_guest_xyz": "O -1.17 -1.56 0.43; O 1.28 1.42 0.64; O -0.15 0.24 -2.01; O 0.92 -1.80 -0.43; O -1.17 1.49 0.96; B -0.22 -2.50 -0.01; Si 0.19 1.99 1.75; O -2.61 -0.37 -1.32; Si 1.42 0.21 -2.64; B -1.97 2.33 0.12; O 2.33 1.07 -1.65; Si -2.79 -1.37 -0.05; Si -1.71 0.02 -2.63; O -1.42 2.64 -1.07; B 1.67 -2.24 -1.57; Si 2.39 2.10 -0.42; O 0.37 1.18 3.12; O 1.90 -1.33 -2.53"}, "cell 2": {"from_its_crystal_eV": 4.45, "charge_correction_in_that_eV": 1.75, "film's_bonds_changed": "none", "neighbours_Å": "O 2.01, O 2.04, O 2.07, O 2.08, O 2.28", "guest's_Bader_charge_e": 1.37, "cell's_moment_μB": 2.0, "guest's_Hirshfeld_moment_μB": 1.74, "lowest_empty_level": {"over_the_film's_valence_edge_eV": 0.11, "share_on_the_guest": 0.86}, "atoms_within_3.6_Å_of_the_guest_xyz": "O -1.93 0.46 -0.33; O -0.36 -1.97 0.41; O 0.15 0.49 2.00; O 1.90 0.73 0.43; O 1.05 -1.27 -1.58; Si 0.85 -2.59 -0.61; Si 1.81 0.48 2.07; Si -2.20 1.81 0.66; O -1.07 2.84 0.13; B 2.83 1.23 -0.51; B -0.85 1.03 2.85; O -1.47 0.24 -2.87; Si -2.70 0.26 -1.85; O -1.98 1.43 2.22; Si -0.70 -2.68 1.91; O 2.97 0.53 -1.65; O 2.15 -2.69 0.33; O 2.37 -0.98 2.37; Si 2.46 -0.82 -2.38"}}}}, "charges_with_no_value": {"+3": "In r²SCAN a hole lies in the film, or in a new bond between its anions, in most or all of the cells."}, "doubts": ["Some of these results are doubtful; see the notes after them."], "notes_on_the_results": {"doubts": ["At charge 0 in cell 1, the state in DD-PBE0 has opposite spins on different atoms, but the structure was found without spin.", "At charge 0 in cell 2, the state in DD-PBE0 has opposite spins on different atoms, but the structure was found without spin."]}, "run_times": ["the guest's starting places, by geometry alone, 2 runs: 18 to 19 s each on 4 vCPUs (Intel Xeon).", "relaxations with a learned potential, and not DFT, 20 runs (111 atoms): 5 to 30 s each on one shared H100.", "relaxations at each charge, in r²SCAN at the searches' cutoff, in our DFT code, 2 runs (111 atoms): 300 to 351 s each on one H100.", "single points in r²SCAN, then r²SCAN+rVV10, then PBEsol, with the search for lower states, in our DFT code, 10 runs (110 to 111 atoms): 58 to 304 s each on 8 vCPUs (AMD EPYC, AMD EPYC 9755).", "single points in HSE06, then DD-PBE0, with the search for lower states, in our DFT code, 2 runs (110 atoms): 16 to 19 s each on one H200.", "relaxations at each charge, in r²SCAN at the searches' cutoff, in our DFT code, 2 runs (111 atoms): 1,674 to 1,873 s each on 4 vCPUs (AMD EPYC 9755).", "single points in HSE06, then DD-PBE0, with the search for lower states, in our DFT code, 8 runs (111 atoms): 27 to 54 s each on one H100.", "relaxations of the film with the guest taken out, in r²SCAN at the searches' cutoff, in our DFT code, 2 runs (110 atoms): 460 to 528 s each on 4 vCPUs (AMD EPYC 9755).", "single points in r²SCAN, with the search for lower states, in our DFT code (110 atoms): 59 s on 8 vCPUs (AMD EPYC 9755).", "the free atom in r²SCAN, in our DFT code (1 atoms): 366 s on 8 vCPUs (AMD EPYC).", "the free atom in r²SCAN+rVV10, in our DFT code (1 atoms): 402 s on 8 vCPUs (AMD EPYC).", "the free atom in PBEsol, in our DFT code (1 atoms): 344 s on 8 vCPUs (AMD EPYC).", "the free atom in HSE06, in our DFT code (1 atoms): 171 s on 8 vCPUs (AMD EPYC).", "the free atom in DD-PBE0, in our DFT code (1 atoms): 137 s on 8 vCPUs (AMD EPYC).", "the guest's own crystal, relaxed in r²SCAN, in our DFT code (1 atoms): 9 s on 8 vCPUs (AMD EPYC).", "the guest's own crystal, relaxed in r²SCAN+rVV10, in our DFT code (1 atoms): 8 s on 8 vCPUs (AMD EPYC).", "the guest's own crystal, relaxed in PBEsol, in our DFT code (1 atoms): 8 s on 8 vCPUs (AMD EPYC)."]}